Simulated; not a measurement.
{"material": "amorphous Si₅₈Y₂₈B₁₄ oxynitride with 48% N", "nominal_atomic_percent": {"B": 5.73, "N": 28.36, "O": 30.72, "Si": 23.74, "Y": 11.46}, "how_its_cells_were_made": "The learned potential PET-MAD-S 1.6 cooled 6 melts of about 102 atoms (starting temperature 4100 to 4400 K) at 110 to 120 K/ps, with its pressure corrected to DFT's, to 45% of their starting temperature, and then to 300 K in a few ps. VASP, in r²SCAN+rVV10 without spin, then relaxed each glass's atoms and volume at 0 K. Springs kept the hot anions from pairing. So fast a quench leaves more disorder than a real glass has, and the composition may really crystallise or unmix.", "caution": "Some of these results are doubtful; see the notes after them.", "cell": "Number 3 of 6. One cell's values scatter about the glass's.", "atoms_in_the_cell": {"B": 5, "N": 28, "O": 30, "Si": 24, "Y": 11}, "structure": {"method": "A learned potential's quench, last relaxed in r²SCAN+rVV10 by our DFT code.", "cubic_cell_side_angstrom": 10.736, "positions_angstrom": {"B": [[4.16, 0.69, 10.56], [6.04, 10.72, 7.28], [7.04, 0.73, 3.6], [2.68, 0.61, 8.74], [5.56, 2.71, 5.14]], "N": [[7.87, 6.0, 4.62], [8.97, 5.91, 7.93], [3.45, 6.98, 3.6], [5.97, 8.19, 4.42], [9.16, 3.61, 4.03], [1.21, 5.2, 7.79], [5.96, 5.43, 7.76], [10.05, 6.05, 2.85], [3.96, 4.15, 2.81], [9.0, 8.54, 9.34], [6.52, 10.65, 2.7], [0.94, 10.02, 5.97], [3.39, 4.36, 9.75], [6.23, 2.63, 1.66], [3.22, 6.17, 1.0], [5.8, 6.27, 2.42], [4.77, 0.09, 0.84], [1.73, 7.61, 5.21], [7.79, 1.28, 4.53], [10.66, 7.64, 7.2], [6.64, 0.65, 8.24], [3.67, 1.33, 9.53], [3.66, 9.54, 4.44], [10.55, 5.31, 5.49], [6.27, 3.79, 4.46], [5.54, 10.13, 6.18], [4.17, 7.39, 6.43], [1.21, 4.1, 3.28]], "O": [[9.85, 8.28, 4.67], [9.08, 0.0, 6.51], [9.71, 1.76, 9.7], [1.07, 8.66, 9.75], [9.3, 1.64, 2.15], [2.97, 4.93, 5.27], [2.57, 2.45, 4.77], [1.33, 0.74, 8.98], [7.5, 3.59, 8.97], [2.79, 3.05, 7.57], [5.88, 8.23, 8.47], [10.05, 9.61, 0.82], [8.01, 5.81, 0.87], [6.4, 8.13, 0.69], [3.08, 10.47, 7.77], [8.01, 7.84, 3.05], [1.08, 1.69, 0.77], [10.64, 1.9, 6.78], [5.62, 5.72, 10.55], [3.81, 6.88, 8.98], [4.96, 1.95, 4.07], [1.05, 3.31, 9.62], [5.22, 2.4, 6.39], [10.15, 4.36, 0.82], [1.65, 9.18, 2.7], [7.98, 8.22, 6.81], [10.38, 6.97, 0.34], [10.42, 1.01, 4.33], [7.95, 3.87, 6.53], [7.34, 0.8, 0.19]], "Si": [[9.15, 1.94, 3.73], [4.82, 8.75, 5.47], [10.53, 0.48, 5.96], [7.56, 4.89, 7.87], [10.51, 4.75, 3.89], [9.01, 7.68, 7.91], [5.16, 6.93, 7.88], [6.2, 0.94, 1.33], [2.46, 8.47, 3.86], [9.64, 5.85, 1.19], [3.1, 6.56, 5.27], [4.07, 5.91, 2.42], [10.55, 5.88, 7.1], [0.37, 8.45, 5.76], [10.33, 8.49, 10.42], [2.14, 4.11, 8.66], [3.99, 5.84, 10.29], [6.74, 6.92, 3.72], [0.57, 1.78, 9.96], [2.72, 3.85, 3.95], [9.15, 6.99, 3.9], [6.54, 6.53, 0.87], [7.83, 4.32, 4.93], [5.44, 3.21, 3.01]], "Y": [[7.77, 9.49, 5.22], [5.02, 3.13, 8.46], [3.52, 0.69, 5.71], [1.15, 3.53, 6.15], [2.15, 8.37, 8.05], [8.35, 2.85, 0.46], [1.71, 4.11, 0.97], [0.32, 0.09, 2.11], [5.02, 9.01, 2.36], [8.52, 1.82, 7.76], [7.07, 9.53, 9.75]]}}, "density": {"method": "The volume that VASP's r²SCAN+rVV10 gave after the learned potential's quench.", "known_error": "It was 4% from the measured density (root mean square) in 45 oxide glasses and dense films.", "g_per_cm3": 3.46}, "thermal_conductivity": {"method": "Calculated by the harmonic theory of Allen and Feldman, in r²SCAN+rVV10 without spin, by our plane-wave PAW DFT code. That relaxed the cell's atoms again at its volume, to 0.003 eV/Å, and found its force constants by perturbation theory, at 500 eV and Γ. They were interpolated to 4×4×4 wavevectors, with the long-ranged forces of the Born charges. A mode's diffusivity sums its couplings to the others by the heat flux, and we gave that sum's delta function a Gaussian's standard deviation of 1.5 meV, which is four spacings of the lower half of the modes. The modes have Bose–Einstein statistics, and the structure is frozen at every temperature. Anharmonicity, the long free paths of sound waves, any electrons' heat and a film's interfaces are left out.", "known_error": "It usually reads low, and it failed its check on films. For about 55 bulk oxide glasses at room temperature, it gave a median 0.8 of the measured value, and 0.65 to 1.1 for eight in ten. About a quarter of those were measured as diffusivities, which we multiplied by our own heat capacities. For 19 oxide and nitride films the median was 0.8 too, but that range was 0.5 to 1.6, and it predicted the changes between one laboratory's films no better than assuming none. In–Zn and In–Ga–Zn oxides read 0.45 to 0.75, and no oxide of Hf or Zr could be checked. Other temperatures are nearly unchecked, and the cold values can be much lower still, as Si₃N₄'s was at 100 K.", "at_300_k_w_per_m_k": 0.774, "along_x_y_and_z_at_300_k_w_per_m_k": [0.838, 0.72, 0.765], "by_temperature_w_per_m_k": {"100 K": 0.36, "150 K": 0.517, "200 K": 0.63, "250 K": 0.713, "300 K": 0.774, "400 K": 0.857, "500 K": 0.908, "600 K": 0.94}}, "dielectric_response": {"method": "Perturbation theory in r²SCAN+rVV10 by our DFT code, on a shifted 2×2×2 mesh, with the ions' part from the harmonic modes at Γ. One soft mode can dominate that part in a cell.", "known_error": "These weren't themselves checked against measurements. In 356 oxide cells both constants were a median 2% above those of a method in VASP, whose static constant erred by about 25% against measured oxides. That one was 1.6 to 1.8 times too high for five of nine films with much La or Zr, and only 0.4 to 0.6 of the four highest measured constants, those of Nb₂O₅, SrTa₂O₆, LaLuO₃ and a bismuth borate.", "electronic_dielectric_constant": 3.55, "static_dielectric_constant": 10.8, "mean_born_charges_e": {"B": 1.88, "N": -2.36, "O": -2.05, "Si": 3.19, "Y": 3.78}}, "notes_on_the_results": {"caution": ["In this cell, as last relaxed in r²SCAN+rVV10 by our DFT code, boron has only two neighbours within 2 Å at 3 of 5 sites. The learned potential's fast quench often leaves such atoms, which a real glass needn't have. In r²SCAN+rVV10, cells with them typically have a harmonic mode at 1,800 to 2,100 cm⁻¹, which cells without them lack."]}, "run_times": ["r²SCAN+rVV10 relaxation, perturbation theory with a field and Allen–Feldman sums in our DFT code (98 atoms): 358 s on 16 vCPUs (AMD EPYC)."]}